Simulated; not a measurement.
{"conductor": "Ir (fcc)", "grain_boundary": "asymmetric 54.0° boundary (-2 -11 8)/(-4 -1 2) (Σ63)", "series": ["Asymmetric high-angle grain boundaries in Ir (fcc)", "The asymmetric 54.0° boundary (-2 -11 8)/(-4 -1 2) (Σ63) in cubic conductors"], "method_of_the_energies": "Plane-wave PAW DFT in our DFT code, at 0 K, without vibrations or spin–orbit coupling. The periodic cell has 224 atoms, and two boundaries about 16 Å apart, which an inversion makes alike. r²SCAN relaxed its atoms (to 0.015 eV/Å, on a coarser mesh, and without the program's test for saddles) and its third vector. The energies are single points on a mesh of 20 k-points in the whole zone, in a single layer along the normal, with a Gaussian smearing of 0.15 eV extrapolated to none, and with the search for lower electronic states on. Those in PBEsol and RPBE are on r²SCAN's structures, scaled evenly to each method's own bulk volume. The plane waves fade out smoothly around 570 eV in r²SCAN, 450 eV in PBEsol and 450 eV in RPBE. The boundary's energy is the excess over the perfect crystal, on the same k-points in the plane, so that much of their error cancels.", "method_of_the_resistance": "Landauer transmission at zero bias between two semi-infinite perfect crystals, from plane-wave PAW DFT in our DFT code, in r²SCAN, PBEsol, LAK (the meta-GGA of Lebeda, Aschebrock and Kümmel) and PBEsol+SOC (with spin–orbit coupling), all on one structure. The junction's potential comes from a slab of 327 atoms, with about 15 Å or more of each crystal, k-points that span 38 Å or more, a Gaussian smearing of 0.1 eV and no search for lower electronic states. Each crystal's potential comes from a bulk run of its own. The plane waves fade out smoothly around 570 eV in r²SCAN, 330 eV in PBEsol, 570 eV in LAK and 330 eV in PBEsol+SOC. The conductance per area, G, is averaged over the electrons' energies at 300 K, with the atoms at rest, and is summed over 58 inequivalent k-points in r²SCAN, on a fixed mesh of 14×8. With G₁ and G₂ the perfect crystals' ballistic conductances, the specific resistance is 1/G − (1/G₁ + 1/G₂)/2, a formula that takes the arriving electrons' directions to be randomised. 1 fΩ m² is 10⁻¹⁵ Ω m². The junction is one boundary of the periodic cell, cut midway to the next on each side, and not relaxed again. The program's second, refined self-consistent run was left out.", "structure_found_by": "Learned potentials only proposed the structures. 2 independent searches, and one more from their best, made 2,461 trials on the learned NEP89 and PET-MAD-XS, many with annealing, that varied the grains' slide and the boundary's number of atoms. The learned PET-MAD ranked the best. r²SCAN relaxed 5 candidates, and this is the lowest that ended soundly, as the relaxation's mesh ranked them. No larger repeat was tried, and the search kept the boundary to a layer about 10 Å thick.", "tests": "These tests began from our usual meshes, which have a single layer of k-points along the normal. We tested one randomly drawn high-angle boundary in each of nine conductors, in r²SCAN. Grains about 1.7 times as thick changed the energy by at most 3%. Outside MoSi2, they changed the resistance by 4% in Cu and by under 2% in the rest. In six, 18 Å of each crystal in place of 11, and a finer sum over k-points, each changed the resistance by under 1%. MoSi2's changed by 7% with a longer slab and by 2% with a finer sum. Searches twice as long, from other seeds, changed the energy by at most 1.9% for eight boundaries in elemental metals and eight in compounds, but two of their resistances by 5 and 9%. For one boundary each in CoAl, RhAl, IrAl, NiSi and NiSi2, 22 Å of each crystal in place of 15 changed the resistance by at most 0.4%, though a crystal's potential had strayed by up to 0.5 eV. On 15 ordered grain boundaries in 11 conductors, 25 Å of each crystal in the slab changed the resistance by at most 0.5%. As a second code, SIESTA with TBtrans repeated 21 of our smaller general boundaries and faults in PBEsol, on the same structures and by the same formula. Of those, 9 had guests, and all were drawn at random. Our DFT code's whole resistance differed from SIESTA's by a median 0.9%, and by at most 19%.", "lab_check": "This method missed its lab check. As a share of what measured polycrystals show for each boundary crossed, which is itself uncertain by up to twofold, the median resistance of three to five clean general boundaries was about 110% in Al, 30% in Cu and 30% in Ni. Against less certain measurements it was about 110% in Ag, 50% in Au and 90% in Mo. In Zn the search gave too few boundaries to compare. Earlier studies by this method missed too, as real boundaries in bulk metals resisted more than the calculated ones. These energies haven't been compared with measurements.", "geometry": {"chosen": "At random, from the boundaries with unlike planes on the two sides that fit a small periodic cell, are turned by over 15° and lie over 10° from a symmetric one, leaving out those near Σ3 to Σ11. It stands for a general boundary, but isn't a draw from a real film's.", "lower grain": {"plane": "(-2 -11 8)", "along_x": "[-1 -2 -3]"}, "upper grain": {"plane": "(-4 -1 2)", "along_x": "[-1 -2 -3]"}, "disorientation_deg": 54.0, "that_smallest_equivalent_rotation's_axis_from_the_boundary's_normal_deg": 26, "sigma": 63, "largest_strain_of_either_grain_in_the_plane_percent": 0.0, "r²SCAN_lattice_constants_A": [3.845, 3.845, 3.845]}, "doubts": ["Some of these results are doubtful; see the notes after them."], "energy_J_m2": {"r²SCAN": 2.0, "PBEsol": 2.16, "RPBE": 1.82}, "resistance": {"r²SCAN": {"specific_resistance_fOhm_m2": 0.629, "conductance_per_fOhm_m2": 0.8911, "perfect_crystal's_ballistic_conductance_per_fOhm_m2": 2.03, "percent_of_channels_reflected": 56.0, "percent_that_must_reflect_for_want_of_a_channel_at_the_same_wavevector_of_this_cell": 2.5, "change_in_the_resistance_on_every_other_k_point_percent": -0.2}, "PBEsol": {"specific_resistance_fOhm_m2": 0.613, "conductance_per_fOhm_m2": 0.9067, "perfect_crystal's_ballistic_conductance_per_fOhm_m2": {"lower grain": 2.04, "upper grain": 2.05}, "percent_of_channels_reflected": {"lower grain": 55.5, "upper grain": 55.7}, "percent_that_must_reflect_for_want_of_a_channel_at_the_same_wavevector_of_this_cell": {"lower grain": 2.0, "upper grain": 3.0}, "change_in_the_resistance_on_every_other_k_point_percent": -0.6}, "LAK": {"specific_resistance_fOhm_m2": 0.661, "conductance_per_fOhm_m2": 0.8603, "perfect_crystal's_ballistic_conductance_per_fOhm_m2": 2.0, "percent_of_channels_reflected": 56.9, "percent_that_must_reflect_for_want_of_a_channel_at_the_same_wavevector_of_this_cell": 2.0, "change_in_the_resistance_on_every_other_k_point_percent": -0.3}, "PBEsol+SOC": {"specific_resistance_fOhm_m2": 0.646, "conductance_per_fOhm_m2": 0.8602, "perfect_crystal's_ballistic_conductance_per_fOhm_m2": {"lower grain": 1.93, "upper grain": 1.94}, "percent_of_channels_reflected": {"lower grain": 55.5, "upper grain": 55.6}, "percent_that_must_reflect_for_want_of_a_channel_at_the_same_wavevector_of_this_cell": {"lower grain": 2.0, "upper grain": 2.0}, "change_in_the_resistance_on_every_other_k_point_percent": -0.5}}, "its_range_across_methods_as_percent_of_their_mean": 7.6, "resistivity_that_one_such_boundary_across_a_line_every_10_nm_would_add_uOhm_cm": {"r²SCAN": 6.29, "PBEsol": 6.13, "LAK": 6.61, "PBEsol+SOC": 6.46}, "resistance_over_that_of_a_wall_that_scatters_every_electron_at_random": {"r²SCAN": 1.3, "PBEsol": 1.3, "LAK": 1.3, "PBEsol+SOC": 1.2}, "copper_by_the_same_methods": {"of": "the same boundary", "specific_resistance_fOhm_m2": {"r²SCAN": 0.191, "PBEsol": 0.19, "LAK": 0.199}, "this_one's_over_that": {"r²SCAN": 3.3, "PBEsol": 3.2, "LAK": 3.3}}, "another_form_of_this_boundary": {"about": "In r²SCAN, the highest form on which one of the searches ended, as the relaxation's mesh ranked them.", "energy_J_m2": 2.04, "specific_resistance_fOhm_m2": 0.656}, "the_boundary": {"about": "In r²SCAN, against the perfect crystal with as many atoms. An atom is disturbed if its dozen or so nearest neighbours lie, as a root mean square, over 0.27 Å from their places on either side.", "repeat's_area_A2": 101.6, "excess_volume_A3_per_A2": 0.38, "disturbed_atoms_per_nm2": 37.4, "thickness_of_their_layer_A": 7.7, "change_in_pairs_within_3.28_A_per_nm2": {"Ir–Ir": -23.6}, "shortest_distances_A": {"Ir–Ir": {"here": 2.41, "in_the_bulk": 2.72}}, "roomiest_hole's_distance_to_its_atoms_A": {"here": 2.25, "in_the_bulk": 1.92}}, "structure": {"repeat_in_the_plane_A": [[7.1933, 0.0, 0.0], [0.0, 14.1274, 0.0]], "lower_crystal": {"fills_the_heights_below_A": 0.0, "vectors_A": [[-7.1933, 0.0, 0.0], [0.0, -14.1274, 0.0], [-1.5414, -4.4475, 0.1398]], "atoms_A": [["Ir", 0.771, 2.224, -0.07]]}, "atoms_between_A": [["Ir", 6.422, 11.9, 0.055], ["Ir", 4.887, 7.454, 0.201], ["Ir", 3.339, 3.014, 0.339], ["Ir", 1.803, 12.688, 0.468], ["Ir", 0.254, 8.242, 0.628], ["Ir", 5.908, 3.799, 0.744], ["Ir", 4.367, 13.47, 0.917], ["Ir", 2.822, 9.026, 1.066], ["Ir", 1.283, 4.583, 1.2], ["Ir", 6.939, 0.126, 1.33], ["Ir", 5.398, 9.805, 1.461], ["Ir", 3.851, 5.362, 1.605], ["Ir", 2.31, 0.911, 1.743], ["Ir", 0.767, 10.596, 1.9], ["Ir", 6.435, 6.146, 2.036], ["Ir", 4.881, 1.709, 2.16], ["Ir", 3.337, 11.379, 2.32], ["Ir", 1.802, 6.936, 2.455], ["Ir", 0.253, 2.49, 2.58], ["Ir", 5.903, 12.166, 2.717], ["Ir", 4.378, 7.716, 2.84], ["Ir", 2.818, 3.27, 3.003], ["Ir", 1.284, 12.943, 3.127], ["Ir", 6.945, 8.497, 3.304], ["Ir", 5.4, 4.06, 3.399], ["Ir", 3.857, 13.736, 3.564], ["Ir", 2.313, 9.274, 3.74], ["Ir", 0.777, 4.843, 3.866], ["Ir", 6.418, 0.402, 3.981], ["Ir", 4.884, 10.066, 4.114], ["Ir", 3.341, 5.627, 4.254], ["Ir", 1.816, 1.175, 4.392], ["Ir", 0.249, 10.837, 4.531], ["Ir", 5.923, 6.416, 4.677], ["Ir", 4.365, 1.985, 4.807], ["Ir", 2.814, 11.654, 4.976], ["Ir", 1.285, 7.195, 5.164], ["Ir", 6.914, 2.769, 5.238], ["Ir", 5.388, 12.416, 5.372], ["Ir", 3.87, 7.963, 5.493], ["Ir", 2.309, 3.484, 5.708], ["Ir", 0.745, 13.156, 5.766], ["Ir", 4.931, 4.366, 5.965], ["Ir", 6.44, 8.741, 5.969], ["Ir", 3.319, 14.045, 6.214], ["Ir", 1.785, 9.561, 6.388], ["Ir", 0.238, 5.124, 6.562], ["Ir", 5.857, 0.683, 6.604], ["Ir", 4.406, 10.347, 6.755], ["Ir", 2.772, 5.804, 6.942], ["Ir", 1.189, 1.36, 6.962], ["Ir", 6.944, 11.084, 7.227], ["Ir", 5.408, 6.692, 7.362], ["Ir", 2.292, 11.935, 7.661], ["Ir", 0.752, 7.497, 7.893], ["Ir", 4.822, 12.743, 7.98], ["Ir", 3.357, 8.345, 8.045], ["Ir", 4.237, 3.673, 8.162], ["Ir", 1.622, 3.5, 8.272], ["Ir", 0.225, 13.398, 8.302], ["Ir", 3.907, 1.155, 8.496], ["Ir", 5.946, 9.063, 8.645], ["Ir", 6.367, 2.282, 8.707], ["Ir", 3.87, 10.672, 9.302], ["Ir", 3.708, 6.169, 9.34], ["Ir", 1.112, 10.139, 9.402], ["Ir", 1.475, 1.101, 9.532], ["Ir", 1.056, 5.582, 9.639], ["Ir", 5.74, 4.683, 9.974], ["Ir", 5.663, 0.002, 10.046], ["Ir", 3.161, 13.186, 10.127], ["Ir", 3.056, 3.916, 10.495], ["Ir", 3.159, 8.519, 10.542], ["Ir", 0.395, 7.921, 10.623], ["Ir", 0.588, 12.49, 10.757], ["Ir", 0.575, 3.173, 10.829], ["Ir", 5.184, 2.332, 11.213], ["Ir", 5.211, 7.063, 11.247], ["Ir", 5.188, 11.754, 11.249], ["Ir", 2.609, 10.931, 11.59], ["Ir", 2.597, 6.237, 11.711], ["Ir", 2.662, 1.541, 11.738], ["Ir", 0.033, 10.22, 11.971], ["Ir", 0.104, 0.765, 11.992], ["Ir", 0.049, 5.521, 12.069], ["Ir", 4.685, 9.404, 12.482], ["Ir", 4.689, 0.001, 12.492], ["Ir", 4.681, 4.693, 12.501], ["Ir", 2.115, 13.309, 12.844], ["Ir", 2.072, 8.601, 12.908], ["Ir", 2.104, 3.882, 12.969], ["Ir", 6.745, 12.559, 13.282], ["Ir", 6.739, 7.87, 13.296], ["Ir", 6.727, 3.135, 13.325], ["Ir", 4.17, 11.766, 13.72], ["Ir", 4.159, 7.053, 13.751], ["Ir", 4.193, 2.347, 13.766], ["Ir", 1.588, 10.973, 14.133], ["Ir", 1.583, 6.268, 14.182], ["Ir", 1.603, 1.547, 14.184], ["Ir", 6.229, 10.198, 14.537], ["Ir", 6.23, 0.774, 14.559], ["Ir", 6.218, 5.494, 14.598], ["Ir", 3.648, 9.403, 14.969], ["Ir", 3.641, 14.107, 14.992], ["Ir", 3.662, 4.695, 15.018], ["Ir", 1.08, 8.63, 15.415], ["Ir", 1.093, 13.339, 15.418], ["Ir", 1.07, 3.903, 15.425], ["Ir", 5.71, 12.547, 15.803], ["Ir", 5.713, 7.839, 15.831], ["Ir", 5.722, 3.142, 15.881]], "upper_crystal": {"fills_the_heights_above_A": 16.042, "vectors_A": [[0.0, -4.7091, 0.0], [7.1933, 0.0, 0.0], [-2.569, -0.7849, 0.4195]], "atoms_A": [["Ir", 3.141, 11.761, 16.252]]}}, "notes_on_the_results": {"doubts": ["Fewer than two of the independent searches ended on a form that r²SCAN puts within 0.03 J/m² of this one, so a lower one may well exist."]}, "run_times": ["r²SCAN relaxation of the bulk, in our DFT code (1 atoms): 6 s on 16 vCPUs (AMD EPYC).", "search for the boundary's low forms, on the learned potentials NEP89, PET-MAD-XS and PET-MAD, 3 runs: 1,904 to 1,974 s each on 32 vCPUs (AMD EPYC, Intel Xeon).", "r²SCAN relaxation of a form of the boundary, in our DFT code, 5 runs (218 to 233 atoms): 249 to 774 s each on 32 vCPUs (AMD EPYC, Intel Xeon).", "r²SCAN single points of the grains' perfect crystals, in our DFT code (1 atoms): 10 s on 16 vCPUs (Intel Xeon 6975P-C).", "r²SCAN single point of the bicrystal, in our DFT code, 2 runs (220 to 224 atoms): 137 to 139 s each on one H100.", "r²SCAN single points of the grains' perfect crystals, in our DFT code (1 atoms): 12 s on one H100.", "PBEsol relaxation of the bulk, in our DFT code (1 atoms): 6 s on 16 vCPUs (AMD EPYC).", "PBEsol single point of the bicrystal, in our DFT code (224 atoms): 66 s on one H100.", "PBEsol single points of the grains' perfect crystals, in our DFT code (1 atoms): 13 s on one H100.", "RPBE relaxation of the bulk, in our DFT code (1 atoms): 9 s on 16 vCPUs (AMD EPYC).", "RPBE single point of the bicrystal, in our DFT code (224 atoms): 69 s on one H100.", "RPBE single points of the grains' perfect crystals, in our DFT code (1 atoms): 17 s on one H100.", "r²SCAN transmission in our DFT code, 2 runs (325 to 327 atoms): 366 to 390 s each on one H100.", "PBEsol transmission in our DFT code (327 atoms): 241 s on one H100.", "LAK transmission in our DFT code (327 atoms): 390 s on one H100.", "PBEsol+SOC transmission in our DFT code (327 atoms): 3,432 s on one H100."]}